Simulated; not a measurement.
{"step": "AlCl3F* → AlCl3* + F*", "face": "RuAl(100)", "about": "Part of a network of reactions for the thermal atomic layer deposition of RuAl on itself. The slab was cut from the crystal at rev-vdW-DF2's lattice (a = 2.993 Å), and is 8.8 Å thick, with its lowest 57% of atoms held and Al outermost. In rev-vdW-DF2 it had the lowest surface energy of 8 endings of 5 low-index faces that aren't polar, each in its smallest cell, at chemical potentials midway between those of the film's equilibria with its two neighbouring solids. In rev-vdW-DF2's tests of this slab with Cl, CO and an adatom, a finer k-mesh than the energies' moved an energy of adsorption by up to 0.02 eV (0.9%), a wider cell (where the site was the same) by 0.02 eV (0.9%), and more held layers by 0.02 eV (1.2%), where the percentages are of those energies' mean size.", "method": "Plane-wave PAW DFT in our DFT code. rev-vdW-DF2 made the structures and vibrations, from starts that learned potentials proposed, and r²SCAN+rVV10, optB88-vdW and RPBE are single points on those structures. optB88-vdW is close kin to rev-vdW-DF2, so their agreement shows little, and RPBE has no dispersion, so it binds large fragments too weakly. A star marks what is adsorbed. Each fragment is alone in its cell on a clean face, where a film that grows is crowded and rough. Energies are electronic, with no zero-point energy unless they say so. The slab is Al48Ru36, with its lowest 48 atoms held, in a cell of 1.07 nm² by 25 Å, with a dipole correction. Its k-mesh is 2×2 shifted for structures and 3×3 for energies, which are extrapolated from a Gaussian smearing of 0.2 eV. Each energy had a search for lower electronic states. rev-vdW-DF2's also tested for a magnet, and the other methods have spin only where it found one. Wavenumbers are with the slab held still, so by the reduced mass the stretch of a bond to one of its atoms is too low, by up to about half where that atom is much the lighter. Reactants and products are each at their lowest found, and apart, from runs that aren't among those timed here. For a metal complex that any cycle doses, a whole silane, H2, O2, O3 and N2O, that is only among the forms in which it lands from the gas. Atoms count as bonded within 1.22 times the sum of their covalent radii plus 0.1 Å, and hollows of different stacking aren't told apart.", "search": "The learned potential PET-MAD began 18 scans and 40 guesses with the bonds half made, and refined the lowest, which it also tried at 24 other places. Another learned potential climbed from 32 copies of the lowest tops. DFT tried 1 of the lowest paths, and a lower one may exist. Moves between sites and conformers are taken to be faster than the step. One calculator jumped between all these structures, which is the likely cause of any warning on its trajectory's energy.", "known_errors": ["Against 15 barriers of small molecules on Ru, Rh, Ir and NiAl, derived from measurements (three are those of functionals that match molecular beams, one of them RPBE), the mean absolute error was 0.41 eV (46% of the mean size) in rev-vdW-DF2, 0.50 (55%) in r²SCAN+rVV10, 0.35 (39%) in optB88-vdW and 0.16 (18%) in RPBE. On average rev-vdW-DF2 put the 7 from the gas 0.56 eV (77%) too low, the 5 splittings on the surface 0.29 eV (31%) too low and the 3 recombinations 0.28 eV (22%) too high. In rev-vdW-DF2, 29 differences between them of over 0.2 eV (0.87 on average) were 58% off, and 86% had the right sign. So rev-vdW-DF2 missed our pass mark (0.2 eV and 25%, with differences under 50% off and 85% right in sign). RPBE met it. Trends between faces are barely tested. No measured case had a halogen, a precursor or a large ligand, or was on Mo or a silicide.", "In all 26 whole reactions that were checked against tabulated enthalpies (of metal halides, carbonyls and RuO₄), all four methods put the way from the gaseous precursor to the film too far uphill, by a mean 1.6 to 1.9 eV a molecule (47% to 57% of the mean size). Their spread doesn't show this error, and how it's shared among the steps is unknown.", "A random 162 steps were searched again on PET-MAD alone, about three times as hard and from another seed. In rev-vdW-DF2 its top was over 0.1 eV lower (about 14% of a typical barrier) in 24, and that much higher in 11. Only 10 of the lower ones were converged saddles that lead to the products, and those were at most 0.5 eV lower.", "As a test of the program alone, VASP made r²SCAN+rVV10 single points on the same structures for 1099 steps of smaller fragments without spin. Its barriers differed from our DFT code's by a mean 0.004 eV (0.6% of their mean size), and by at most 0.03."], "outcome": "The top is a saddle that was converged on DFT's forces, with a negative curvature along its mode. DFT relaxations from its two sides gave the structures before and after it. Those could stop at 0.05 eV/Å, so either may be a shelf and no true minimum.", "top_above_the_reactants_eV": {"rev-vdW-DF2": 0.67, "r²SCAN+rVV10": 0.82, "optB88-vdW": 0.65, "RPBE": 0.56, "range": "0.26 eV, 39% of their mean size (0.17 eV without RPBE)"}, "reaction_energy_eV": {"rev-vdW-DF2": 0.38, "r²SCAN+rVV10": 0.53, "optB88-vdW": 0.34, "RPBE": 0.16, "range": "0.37 eV, 105% of their mean size (0.19 eV without RPBE)", "signs": "agree"}, "rates": {"about": "By transition-state theory, at kT/h over the highest in free energy of the top and the two sides, with no tunnelling, diffusion or count of equivalent paths. Where two fragments meet, a constant is per site, and is to be multiplied by both coverages. The adsorbate's atoms vibrate harmonically on a rigid slab, with imaginary modes and those under 50 cm⁻¹ raised to that, which understates the entropy of what is loosely bound.", "°C": [200, 300, 400], "forward": {"rev-vdW-DF2_zero_point_change_to_the_top_eV": -0.02, "rev-vdW-DF2_prefactor_over_the_top_at_300_°C_per_s": "1.6e+13", "log10_rate_constant_per_s": {"rev-vdW-DF2": [6.2, 7.5, 8.4], "r²SCAN+rVV10": [4.7, 6.2, 7.3], "optB88-vdW": [6.5, 7.7, 8.6], "RPBE": [7.5, 8.5, 9.2], "range": [2.8, 2.3, 1.9], "range_without_RPBE": [1.8, 1.5, 1.3]}}, "backward": {"rev-vdW-DF2_zero_point_change_to_the_top_eV": -0.01, "rev-vdW-DF2_prefactor_over_the_top_at_300_°C_per_s": "1.4e+12", "log10_rate_constant_per_s": {"rev-vdW-DF2": [9.0, 9.6, 10.0], "r²SCAN+rVV10": [9.1, 9.7, 10.1], "optB88-vdW": [9.0, 9.6, 9.9], "RPBE": [8.0, 8.7, 9.2], "range": [1.1, 1.0, 0.9], "range_without_RPBE": [0.1, 0.1, 0.2]}}}, "in_rev-vdW-DF2": {"apart": {"AlCl3F*": "Al to 4 Al and 1 Ru; Cl to 1 Al (×3); F to 1 Al", "AlCl3*": "Al to 4 Al and 1 Ru; Cl to 1 Al (×3)", "F*": "F to 1 Al"}, "along_the_path": {"before": {"eV_against_the_top_on_the_structures_mesh": -0.69, "parting_Al1–F5_Å": 1.87, "bonded": "Al to 4 Al and 1 Ru; Cl to 1 Al (×3); F to 1 Al"}, "top": {"eV_against_the_top_on_the_structures_mesh": 0.0, "parting_Al1–F5_Å": 3.36, "bonded": "Al to 4 Al and 1 Ru; Cl to 1 Al (×3); F to 2 Al"}, "after": {"eV_against_the_top_on_the_structures_mesh": -0.05, "parting_Al1–F5_Å": 3.65, "bonded": "Al to 4 Al and 1 Ru; Cl to 1 Al (×3); F to 2 Al"}}, "at_the_top": {"bonds_to_the_slab_Å": {"Al1–Ru(s)": [2.48], "Al1–Al(s)": [2.69, 2.78, 2.81, 2.97], "Cl2–Al(s)": [2.4], "Cl3–Al(s)": [2.62], "Cl4–Al(s)": [2.53], "F5–Al(s)": [1.8, 2.31]}, "own_bonds_Å": {"Al1–Cl2": 2.31, "Al1–Cl3": 2.23, "Al1–Cl4": 2.24}, "bader_charge_e": -1.39, "bader_charges_e": {"Al1": 2.12, "Cl2": -0.87, "Cl3": -0.85, "Cl4": -0.85, "F5": -0.94}, "work_function_eV": {"clean": 3.36, "with_it": 4.26}, "d_band_centre_of_the_bonded_atoms_when_clean_eV": -1.24, "largest_move_of_a_slab_atom_Å": 0.54, "wavenumbers_cm-1": "97i 58 77 85 114 137 161 168 171 181 226 344 385 429 435", "structure_Å": "Al1 0.00 0.00 1.75; Cl2 -0.49 2.12 2.52; Cl3 -1.73 -1.01 2.72; Cl4 2.05 -0.08 2.65; F5 1.36 -3.07 1.62; Ru(s) 0.01 -0.19 -0.72; Al(s) -2.22 -0.68 0.17; Al(s) 0.52 -2.45 0.16; Al(s) 2.26 0.21 0.15; Al(s) -0.46 2.09 0.13; Al(s) 2.83 -3.88 0.04"}}, "run_times": ["a search for a fragment's poses with the learned potential PET-MAD (89 atoms): 367 s on 16 vCPUs (AMD EPYC).", "a search for a step's saddles with the learned potential PET-MAD (89 atoms): 652 s on 16 vCPUs (Intel Xeon).", "rev-vdW-DF2 search for a saddle and its ends in our DFT code, with the learned potential PET-MAD choosing the steps (89 atoms): 839 s on 16 vCPUs (Intel Xeon).", "rev-vdW-DF2 relaxation of a slab in our DFT code (84 atoms): 28 s on 16 vCPUs (AMD EPYC).", "rev-vdW-DF2 single point on a slab in our DFT code, with a search for lower electronic states, 3 runs (84 to 89 atoms): 19 to 537 s each on 16 vCPUs (AMD EPYC, Intel Xeon).", "r²SCAN+rVV10 single point on a slab in our DFT code, with a search for lower electronic states, 2 runs (84 to 89 atoms): 89 to 120 s each on 16 vCPUs (AMD EPYC).", "optB88-vdW single point on a slab in our DFT code, with a search for lower electronic states, 2 runs (84 to 89 atoms): 42 to 58 s each on 16 vCPUs (AMD EPYC, Intel Xeon).", "RPBE single point on a slab in our DFT code, with a search for lower electronic states, 2 runs (84 to 89 atoms): 21 to 115 s each on 16 vCPUs (AMD EPYC, Intel Xeon).", "searches for saddles and their ends with a learned potential, and not DFT (89 atoms): 6 s on one shared H100.", "rev-vdW-DF2 force constants of an adsorbate by finite differences in our DFT code (89 atoms): 304 s on 16 vCPUs (AMD EPYC)."]}